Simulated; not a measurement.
{"molecule": "CClBr2", "what": "The cross section and rate for the ionisation of dibromochloromethyl radical by electrons, with its polarisability, in the gas", "formula": "CBr2Cl", "about": "Each species is calculated as one molecule in vacuum, in its lowest form found. Molecules are chosen to fill series, and some have never been made.", "series": ["The ions of MClBr2, in the gas", "The ions of CBr2X, in the gas", "The ions of CClX2, in the gas", "The ions of CClₙBr2, in the gas", "The ions of CCl₃₋ₙBrₙ, in the gas", "The ions of CClBrₙ, in the gas"], "method": {"structure": "The lowest form found of the neutral, a doublet, from starts that the learned potential OrbMol-v2 proposed. It was relaxed in ωB97X-D3(BJ), in PySCF.", "cross_section": "The binary-encounter-Bethe (BEB) model of Kim and Rudd (Phys. Rev. A 50, 3954), a formula with no fitted constant, on the binding and kinetic energies of Hartree–Fock orbitals from PySCF 2.15.1. Those are in def2-TZVP. The level with the largest share (92%) of the orbital that ωB97X-D3(BJ)'s ion lacks is moved to ωB97M-V's vertical ionisation energy, as is any that lies above that, and the others keep Hartree–Fock's energies, which are often too deep. The rates depend strongly on those levels, so they're rougher than the peak. It's the total over all the ions that a collision gives, but leaves out excitation followed by autoionisation. Orbitals of like energies are listed together. Atoms beyond Ne have that basis uncontracted, and SBKJC core potentials, after Huo and Kim (Chem. Phys. Lett. 319, 576). Ionisation from those cores is left out.", "on_G₀W₀'s_levels": "The same sum, on ωB97X-D3(BJ)'s orbitals in that basis, with their binding energies from PySCF's G₀W₀ (density-fitted, by analytic continuation), and with no level moved. Each estimates a band of the photoelectron spectrum, without spin–orbit coupling, though beyond about 20 eV a real band often breaks up into satellites. Levels that DFT puts deeper than 40 eV only keep DFT's energies, and are marked so. A level's make-up is Löwdin's, in the free atoms' orbitals. Each spin has levels of its own, which only roughly stand for the ion's multiplets.", "dipole_and_polarisability": "ωB97M-V without its VV10 term, in PySCF, with all electrons in x2c-TZVPPall and diffuse functions. The polarisability is the electronic part alone, from the dipole in small static fields."}, "checks_against_measurements": ["On 13 measured peak cross sections of main-group molecules (etchants, CO2 and halides of Si, Ga, Ge and Sn), BEB on Hartree–Fock's levels is off by a mean of 1.54 Å² (20.6%), and it misses the limits that were set beforehand (20% in values, 50% in their differences, and 85% of those with the right sign). Its mean signed error is -9.8%, and its largest is 3.71 Å². Its differences between related molecules are 38% off, and 10 of the 11 that are clearly not zero have the right sign. On those 13, BEB on G₀W₀'s levels is off by 22.7%, and misses the limits too. On 7 more (alcohols, oxides of nitrogen and C2H2), which are too few to judge, the two are off by 12.5% and 20.6%, or 16.1% and 19.5% with a rough value for SiMe4.", "The rates, and the cross sections away from the peak, aren't checked.", "On 240 measured photoelectron bands up to 20 eV, of 50 small closed-shell molecules with no metal (matched in order), G₀W₀ is off by a mean of 0.24 eV (1.6%) and at most 1.0 eV, which passes the limit of 3% that was set beforehand. On 58 measured first bands of closed shells, many with heavy atoms, G₀W₀ is off by a mean of 0.15 eV (1.3%) and at most 0.5 eV, which passes the limit of 3% that was set beforehand. Radicals' aren't checked.", "On 16 measured polarisabilities (of hydrides, halides, three metallocenes and OsO4), ωB97M-V is off by a mean of 0.31 Å³ (3.6%), which passes the limit of 6% that was set beforehand, as do its trends. It had no case like this one, so this counts as unchecked."], "vertical_ionisation_energy_eV": {"ωB97M-V": 8.21, "PBE0-D3(BJ)": 8.28, "r²SCAN-D4": 8.2, "B2GP-PLYP-D3(BJ)": 8.17, "CCSD(T)": 8.22}, "Hartree–Fock_orbitals_[binding_eV,kinetic_eV,electrons]": [[9.7, 31.5, 1, "moved to the ionisation energy"], [11.4, 20.8, 2], [11.7, 19.0, 1], [12.2, 20.2, 3], [12.5, 19.4, 1], [12.9, 24.3, 2], [13.2, 22.2, 1], [14.4, 20.1, 1], [16.3, 22.4, 1], [16.6, 24.2, 2], [16.9, 25.6, 2], [20.8, 29.1, 1], [22.5, 30.6, 1], [29.0, 14.7, 2], [29.9, 15.8, 2], [32.6, 18.5, 1], [33.4, 21.4, 1], [310.1, 436.3, 2]], "BEB_cross_section_Å²": {"10 eV": 0.194, "12 eV": 0.49, "15 eV": 2.11, "20 eV": 5.06, "30 eV": 8.94, "50 eV": 11.9, "70 eV": 12.3, "100 eV": 11.7, "200 eV": 8.96, "500 eV": 5.09, "1000 eV": 3.05}, "its_peak": {"eV": 67, "Å²": 12.3}, "BEB_rate_coefficient_for_Maxwellian_electrons_m³_per_s": {"kT = 2 eV": {"value": 3.8e-16, "with_the_methods'_highest_and_lowest_ionisation_energies": [3.7e-16, 3.8e-16]}, "kT = 3 eV": {"value": 2.9e-15, "with_the_methods'_highest_and_lowest_ionisation_energies": [2.8e-15, 2.9e-15]}, "kT = 5 eV": {"value": 1.8e-14, "with_the_methods'_highest_and_lowest_ionisation_energies": [1.8e-14, 1.8e-14]}, "kT = 10 eV": {"value": 9.1e-14, "with_the_methods'_highest_and_lowest_ionisation_energies": [9.1e-14, 9.1e-14]}}, "on_G₀W₀'s_levels": {"G₀W₀_levels_[binding_eV,kinetic_eV,electrons,make-up]": [[8.5, 33.9, 1, "41% C 2p, 38% Br 4p"], [10.9, 21.3, 2, "90% Br 4p"], [11.1, 19.2, 1, "97% Br 4p"], [11.5, 20.6, 2, "79% Br 4p, 20% Cl 3p"], [11.8, 20.1, 2, "82% Br 4p"], [12.3, 21.5, 1, "52% Br 4p, 46% Cl 3p"], [12.3, 24.0, 2, "64% Cl 3p, 33% Br 4p"], [13.8, 20.2, 1, "44% Cl 3p, 28% Br 4p"], [14.8, 23.2, 1, "46% C 2p, 30% Cl 3p"], [15.5, 23.4, 2, "43% Br 4p, 28% C 2p"], [15.8, 26.0, 2, "33% Cl 3p, 28% Br 4p"], [19.2, 30.3, 1, "24% C 2s, 21% Br 4p"], [19.8, 31.2, 1, "25% C 2s, 23% Br 4s"], [25.1, 15.0, 2, "80% Br 4s"], [25.6, 15.9, 2, "45% Br 4s, 33% Cl 3s"], [28.2, 20.1, 2, "37% Cl 3s, 29% C 2s"], [283.8, 435.8, 2, "100% C 1s", "DFT's"]], "BEB_cross_section_Å²": {"10 eV": 0.144, "12 eV": 0.614, "15 eV": 2.58, "20 eV": 5.93, "30 eV": 10.2, "50 eV": 13.3, "70 eV": 13.6, "100 eV": 12.9, "200 eV": 9.76, "500 eV": 5.51, "1000 eV": 3.29}, "its_peak": {"eV": 65, "Å²": 13.7}, "BEB_rate_coefficient_for_Maxwellian_electrons_m³_per_s": {"kT = 2 eV": 4.3e-16, "kT = 3 eV": 3.4e-15, "kT = 5 eV": 2.1e-14, "kT = 10 eV": 1e-13}, "agreement": "Its first level, at 8.49 eV, is 3% above ωB97M-V's vertical ionisation energy without its spin–orbit shift. Its peak is 11% above that on Hartree–Fock's levels, and its rate at kT = 3 eV is 17% above theirs."}, "in_ωB97M-V": {"dipole_moment_D": 0.2, "mean_polarisability_Å³": 10.6}, "atoms_in_ωB97X-D3(BJ)_Å": "C 0.000 0.000 0.000; Cl 1.005 -0.960 -0.970; Br 0.244 1.840 -0.064; Br -0.639 -0.735 1.582", "run_times": ["ωB97X-D3(BJ) relaxations of a neutral species, with its vibrations, and its single points in four functionals and with spin–orbit coupling, and its ions at that structure, its Hartree–Fock orbitals and its dipole in small fields, in PySCF (4 atoms): 500 s on 4 vCPUs (AMD EPYC).", "ωB97X-D3(BJ) single points of a neutral and its cation, with the neutral's Hartree–Fock orbitals and G0W0 levels, in PySCF (4 atoms): 114 s on 4 vCPUs (AMD EPYC)."]}